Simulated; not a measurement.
{"formula": "Gd2Hf2O7", "space_group": "C2/m", "property": "magnetocrystalline anisotropy and orbital moments", "method": {"name": "r²SCAN with spin–orbit coupling, in the projected form, by second variation, and then self-consistently", "program": "dft", "known_error": "On insulators of Gd and Eu in our tests, the results that passed our checks missed the measured anisotropy by up to 0.4 meV for each such atom. r²SCAN has no unique form for spins that can tilt. On 60 random magnets with small cells, in the DFT code but with older PAW data and coarser k-meshes, the spin–orbit part in its multicollinear form, which we trust less, differed from the projected form's by a median of 21%, and had the other sign for 6."}, "notes": ["A half-filled f shell has next to no orbital moment, so its own anisotropy is small. In our tests on gadolinium and on compounds of it and of europium, the results that passed our checks missed the measured anisotropy by up to 0.4 meV for each such atom in insulators, in r²SCAN, and by up to 1.8 in metals, in PBEsol.", "The anisotropy is for 0 K, and includes the dipolar energy. We haven't tested the orbital moments against measurements.", "The remaining notes are on the crystal's structure and ground state.", "The gap in r²SCAN is typically 20 to 30% too narrow, by our tests.", "r²SCAN can choose the wrong magnetic order, or give one to a crystal that really has none."], "values": {"anisotropy_constant_MJ_per_m3": 0.088, "anisotropy_energy_meV_per_magnetic_atom": 0.05, "easy_axis": "[104]", "hard_axis": "[1 0 −0.18]", "direction_is_clear_of_the_known_error": false, "orbital_moments_μB": {"spins along [104]": {"Gd": 0.015}, "spins along b": {"Gd": 0.015}}}, "structure": {"cell": {"a": 6.945, "b": 9.613, "c": 5.563, "beta": 100.14}, "sites": [["Gd", "4g", 0, 0.3085, 0], ["Hf", "4i", 0.2558, 0, 0.3999], ["O", "2c", 0, 0, 0.5], ["O", "4i", 0.4417, 0, 0.7254], ["O", "8j", 0.2316, 0.1703, 0.202]], "relaxed_in": "r²SCAN", "starting_structure": "a calculated one from the Alexandria database"}, "ground_state": {"method": "r²SCAN", "program": "dft", "energy_above_hull_meV_per_atom": 117, "magnetic_order": "antiferromagnetic"}, "notes_on_the_results": {"notes": ["In the calculated order, spins are opposed in all of the Gd–Gd pairs at 3.65 Å and in all at 3.68 Å. The real crystal's pattern can be another.", "Spin–orbit coupling is added to the collinear state by second variation, and then self-consistently. In r²SCAN the spin moments within atomic spheres are Gd ±6.83 μB. Without spin–orbit coupling, and on a rough k-mesh, the gap is about 4.7 eV. With the coupling, the narrowest in the self-consistent runs is 4.59 eV.", "The easiest direction comes out as [104]. Spins along b cost 0.050 meV per magnetic atom more, and along [1 0 −0.18], the hardest, 0.186. The barrier between the first two is K = 0.088 MJ/m³, to within about 0.001 from the k-points and their smearing. K is less than semilocal functionals can miss by for half-filled f shells, so which direction is easier isn't settled.", "In meV per magnetic atom, the energy along b less that along [104] is made of −0.026 from spin–orbit coupling in second variation, +0.000 from making it self-consistent and +0.076 from the dipolar fields between the atoms (without a sample's shape). Half the change in each element's spin–orbit energy is Gd −0.002, Hf −0.025, O +0.000. That splits what two elements cause together equally between them, and would add up to the first part if second order were exact.", "Orbital moments are means over a site's atoms, projected on orthogonalised (Löwdin) atomic orbitals, in second variation, and positive where parallel to the atom's spin.", "The dipolar part is summed over the spin density of the run without spin–orbit coupling. It leaves out each atom's field on itself, taking an atom to be all the points that lie nearest to it. With touching spheres as the atoms, it would be +0.077 meV per magnetic atom, in place of +0.076.", "In its projected form, r²SCAN sees the spin density only along the direction that is being tested, so a tilt of the spins away from that direction has no exchange field.", "The finest k-mesh has 384 points, with a smearing of 0.05 eV. The directions are compared by their free energies at that smearing. The PAW data and the cutoff, of 594 eV, are the defaults of the DFT code.", "The remaining notes are on the crystal's structure and ground state.", "The crystal lies 117 meV per atom above another structure of this formula, one from the Materials Project in space group Fd-3m."]}, "run_times": {"this_property": ["r²SCAN single point (11 atoms, 48 k-points, spin-polarised): 13 s on 16 vCPUs (Intel Xeon).", "NumPy and SciPy, dipolar sum over the spin density: 5 s on 16 vCPUs (Intel Xeon).", "r²SCAN single point with force-theorem magnetic anisotropy, continued from the converged state (11 atoms, 48 k-points, 384-point k-mesh for the non-self-consistent bands, spin-polarised): 1.9 min on 16 vCPUs (Intel Xeon).", "r²SCAN+SOC single point, 4 runs (11 atoms, 384 k-points, non-collinear): 3.5 to 3.8 min each on 16 vCPUs (Intel Xeon), summing to 14 min.", "Together these used 4.4 vCPU-hours."]}}